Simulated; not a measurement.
{"formula": "In2Te", "space_group": "Cmcm", "property": "relaxed structure and formation energy", "method": {"name": "r²SCAN+rVV10", "program": "dft"}, "notes": ["A learned potential took the relaxation's first steps, and DFT finished it. No distortion of lower symmetry was looked for, except any that an order of spins or orbitals brings, so the crystal may be unstable against one.", "The values with spin–orbit coupling rest on a further run, with no atom moved. All the others leave it out.", "The hull is built from a list of measured and predicted phases of these elements, in the same method. Most of those were relaxed by a learned potential and then loosely by DFT, which in a few left the potential's cell as it was.", "The states at the Fermi level are averaged over about 0.1 eV.", "A label such as In1 counts that element's sites, in the structure's order.", "The formation energy is relative to fcc In and trigonal Te."], "values": {"formation_energy_eV_per_atom": -0.252, "energy_above_hull_meV_per_atom": 41, "cohesive_energy_eV_per_atom": 2.85, "band_gap_eV": 0.0, "states_at_fermi_level_per_eV_per_atom": 0.29, "unenhanced_sommerfeld_coefficient_mJ_per_K2_per_mol_of_atoms": 0.69, "density_g_per_cm3": 6.62, "volume_Å3_per_atom": 29.85, "magnetic_order": "none", "formation_energy_with_spin_orbit_eV_per_atom": -0.248, "band_gap_with_spin_orbit_eV": 0.0, "states_at_fermi_level_with_spin_orbit_per_eV_per_atom": 0.3, "dimensions_of_bonding": 3, "is_polar": false, "nearest_neighbours_Å": {"In–Te": 3.05}, "neighbours": {"In1": "2 Te at 3.05 Å and 4 In (2 at 3.11 and 2 at 3.16 Å)", "In2": "4 Te (2 at 3.08 and 2 at 3.15 Å) and 2 In at 3.11 Å [InTe₄, all to one side, with angles of 87, 90 and 173°]", "Te": "6 In (2 at 3.05, 2 at 3.08 and 2 at 3.15 Å) [TeIn₆ octahedron]"}, "lowest_mixture_of_other_formulas": [{"formula": "In4Te3", "space_group": "Pnnm", "share_of_atoms": 0.778, "formation_energy_eV_per_atom": -0.377, "structure_is_from": "the Materials Project"}, {"formula": "In", "share_of_atoms": 0.222}], "energy_above_that_mixture_meV_per_atom": 41}, "measured": ["Measured on In2Te (phase not stated): density 6.47 g/cm³.", "Measured on In2Te (phase not stated): formation enthalpy -19.1 kcal/mol (298 K).", "Measured on In2Te (phase not stated): formation enthalpy -19 kcal/mol (298 K)."], "structure": {"cell": {"a": 4.346, "b": 13.097, "c": 6.294}, "sites": [["In", "4c", 0, 0.0102, 0.25], ["In", "4c", 0, 0.3408, 0.25], ["Te", "4c", 0, 0.674, 0.25]], "relaxed_in": "r²SCAN+rVV10", "before_relaxation": {"source": "a calculated one from the Alexandria database", "space_group": "Cmcm", "cell": {"a": 4.44, "b": 13.203, "c": 6.453}, "sites": [["In", "4c", 0, 0.0133, 0.25], ["In", "4c", 0, 0.3409, 0.25], ["Te", "4c", 0, 0.6739, 0.25]]}}, "notes_on_the_results": {"notes": ["Through its 2 Te, In1 shares an edge with 1 In, and corners with 8 In (In–Te–In 88 to 179°). Through its 4 Te, In2 shares edges with 5 In, and corners with 10 In (In–Te–In 88 to 179°).", "Another structure of this formula, one from Alexandria in space group P-3m1, lies 17 meV per atom below the crystal. That structure has a formation energy of −0.269 eV per atom and 30.1 Å³ per atom, and is listed with 3 atoms in its primitive cell. On its own mesh of k-points, that structure's gap is zero in r²SCAN+rVV10.", "No moments survive from a start with parallel spins.", "Its electrons could fill whole bands, but these overlap the next by at least 1.79 eV."], "on_the_method": {"known_error": "On compounds with a large volume per atom in our tests, it missed measured formation enthalpies by 0.06 eV per atom and volumes by 1.7% on average. Its competing phases and elements may have used any of our builds. Put on one zero, their energies agreed within 0.13 meV per atom in nine of ten, but about one magnetic run in fifty ended in another state."}}, "run_times": {"relaxation_and_ground_state": ["The learned potential PET-MAD, first guess at the structure, which DFT may not use (6 atoms): 10 s on 4 vCPUs (Intel Xeon).", "r²SCAN+rVV10 single point, 4 runs (6 atoms): from 7 s (192 k-points, light settings) to 17 s (480 k-points) on 4 vCPUs (AMD EPYC), summing to 47 s.", "r²SCAN+rVV10 relaxation, 2 runs (6 atoms): 9 s (192 k-points, 6 steps) and 13 s (480 k-points, 5 steps) on 16 vCPUs (AMD EPYC).", "r²SCAN+rVV10 single point with band energies (6 atoms, 270 k-points, bands at 204 k-points): 8 s on 16 vCPUs (AMD EPYC).", "r²SCAN+rVV10 single point with density of states (6 atoms, 144 k-points, 1,152-point k-mesh for the density of states): 8 s on 16 vCPUs (AMD EPYC).", "r²SCAN+rVV10+SOC single point with density of states (6 atoms, 144 k-points, 1,152-point k-mesh for the density of states): 17 s on 16 vCPUs (AMD EPYC).", "Together these used 18 vCPU-minutes."]}}